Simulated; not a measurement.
{"formula": "NaBe4SbO7", "space_group": "P6_3mc", "property": "dielectric response", "method": {"name": "r²SCAN perturbation theory, at 0 K", "program": "dft", "known_error": "In our tests against measurements, in r²SCAN, electronic permittivities of main-group and closed-shell compounds were typically 4% too high (65 crystals), and static ones under 20 were 4% off (85, mostly measured at room temperature)."}, "notes": ["The indices and the reflectance, at normal incidence, hold well below the gap and above the vibrations, and the polarisability is by Clausius and Mossotti's relation. A single permittivity is a mean over directions, and the single index and the reflectance follow from the mean electronic permittivity. The principal indices are listed lowest first, and the birefringence is their spread.", "Tensors have x along a and y in the plane of a and b, and a Born tensor is that of the atom at its site's listed position, with a row for each direction of the field. An element's sites are numbered in the structure's order.", "The listed frequencies are harmonic, at Γ and transverse, with each degenerate set given once. Stability away from Γ wasn't calculated.", "The static permittivity is for a cell that keeps its shape, so it leaves out any part from a piezoelectric strain.", "The values leave out spin–orbit coupling.", "The remaining notes are on the crystal's structure and ground state.", "The gap in r²SCAN is typically 20 to 30% too narrow, by our tests."], "structure": {"cell": {"a": 5.434, "c": 8.86}, "sites": [["Na", "2b", "1/3", "2/3", 0], ["Be", "2a", 0, 0, 0.0646], ["Be", "6c", 0.1657, 0.8343, 0.3125], ["Sb", "2b", "1/3", "2/3", 0.6254], ["O", "2a", 0, 0, 0.2504], ["O", "6c", 0.1614, 0.8386, 0.4972], ["O", "6c", 0.4954, 0.5046, 0.2544]], "relaxed_in": "r²SCAN", "starting_structure": "a measured one from the Crystallography Open Database"}, "values": {"static_permittivity": 9.78, "electronic_permittivity": 3.12, "ionic_permittivity": 6.66, "refractive_index": 1.77, "principal_refractive_indices": [1.764, 1.766, 1.766], "birefringence": 0.002, "reflectance_below_the_gap": 0.077, "electronic_polarisability_Å3_per_formula_unit": 11.2, "static_permittivity_tensor": [[9.82, 0, 0], [0, 9.82, 0], [0, 0, 9.69]], "electronic_permittivity_tensor": [[3.12, 0, 0], [0, 3.12, 0], [0, 0, 3.11]], "born_charges_e": [{"site": "Na", "mean": 1.14}, {"site": "Be1", "mean": 1.91, "tensor": [[2.0, 0, 0], [0, 2.0, 0], [0, 0, 1.73]]}, {"site": "Be2", "mean": 1.91, "tensor": [[1.8, 0.14, 0.16], [0.14, 1.95, -0.09], [-0.21, 0.12, 1.99]]}, {"site": "Sb", "mean": 4.53, "tensor": [[4.57, 0, 0], [0, 4.57, 0], [0, 0, 4.45]]}, {"site": "O1", "mean": -1.86, "tensor": [[-1.85, 0, 0], [0, -1.85, 0], [0, 0, -1.89]]}, {"site": "O2", "mean": -1.93, "tensor": [[-2.05, 0.42, -0.17], [0.42, -1.57, 0.1], [-0.09, 0.05, -2.16]]}, {"site": "O3", "mean": -1.89, "tensor": [[-2.04, 0.04, 0.49], [0.04, -2.0, -0.29], [0.44, -0.25, -1.64]]}], "infrared_active_frequencies_cm-1": [135, 137, 170, 294, 333, 394, 424, 467, 575, 636, 644, 664, 700, 711, 729, 745, 749, 770, 797, 809, 912], "permittivity_that_each_adds": [1.87, 0.93, 0.01, 0.61, 0.38, 0.34, 0.04, 0.03, 0.03, 0.04, 0.0, 0.01, 0.0, 0.48, 1.22, 0.27, 0.09, 0.03, 0.05, 0.22, 0.0], "other_optical_frequencies_cm-1": [110, 133, 139, 145, 192, 208, 230, 311, 346, 370, 403, 414, 421, 433, 534, 593, 616, 678, 679, 681, 712, 715, 735, 775, 777, 782, 835, 946, 987], "highest_polar_longitudinal_frequency_cm-1": 1005}, "measured": ["The measured refractive index is 1.77, for visible light polarised along c (quoted by Fleischer et al., U.S. Geological Survey Bulletin 1627, 1984).", "The measured refractive index is 1.772, for visible light polarised in the basal plane (quoted by Fleischer et al., U.S. Geological Survey Bulletin 1627, 1984).", "An index that is measured with visible or near-infrared light lies above its long-wavelength limit, and the more so the nearer the light is to the gap.", "Measured: refractive index 1.77 (swedenborgite, single crystal, at 589 nm, along c)."], "ground_state": {"method": "r²SCAN", "program": "dft", "energy_above_hull_meV_per_atom": 0, "magnetic_order": "none"}, "notes_on_the_results": {"notes": ["Of the 6.66 that the ions add to the mean permittivity, 1.87 comes from the vibration at 135 cm⁻¹ (kinetic energy 91% Na), 1.22 from that at 729 cm⁻¹ (59% Be and 41% O) and 0.93 from that at 137 cm⁻¹ (90% Na). The polar vibrations' mean frequency, weighted by what each adds and taken over inverse squares, is 198 cm⁻¹.", "The lowest optical vibration's kinetic energy is 37% Sb, 37% O and 21% Na, and the highest one's 68% Be and 32% O."]}, "run_times": {"this_property": ["r²SCAN DFPT Γ-point phonons, permittivity and Born charges with their ground state (26 atoms, 75 k-points, further k-points of its own for the field's response): 66 s on 16 vCPUs (Intel Xeon)."]}}